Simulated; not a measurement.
{"formula": "K2Tl3InCl6", "space_group": "C2/m", "property": "relaxed structure and formation energy", "method": {"name": "r²SCAN+rVV10", "program": "our DFT code"}, "notes": ["A learned potential took the relaxation's first steps, and DFT finished it. No distortion of lower symmetry was looked for, except any that an order of spins or orbitals brings, so the crystal may be unstable against one.", "The values with spin–orbit coupling rest on a further run, with no atom moved. All the others leave it out. In our tests on six compounds, our DFT code and VASP differed by 0.01 eV per atom on average in the coupling's effect on the formation energy.", "The hull is built from a list of measured and predicted phases of these elements, in the same method. Most of those were relaxed by a learned potential and then loosely by DFT, which in a few left the potential's cell as it was.", "Without spin–orbit coupling, which lowers free atoms of Tl, Pb, Bi and Po, the cohesive energy is too high.", "A label such as Tl1 counts that element's sites, in the structure's order.", "The formation energy is relative to bcc K, hcp Tl, fcc In and Cl₂ molecules.", "Our list of phases has no other structure of this formula, so none was compared.", "Without spin–orbit coupling, the gap in r²SCAN+rVV10 of a halide of Tl or Pb is typically about 10% too narrow.", "With spin–orbit coupling a gap in r²SCAN+rVV10 is usually too narrow, so it needn't be nearer the real one than the gap without."], "values": {"formation_energy_eV_per_atom": -1.503, "energy_above_hull_meV_per_atom": 46, "cohesive_energy_eV_per_atom": 3.12, "band_gap_eV": 2.54, "gap_is_direct": true, "least_direct_gap_eV": 2.54, "density_g_per_cm3": 4.48, "volume_Å3_per_atom": 31.46, "magnetic_order": "none", "formation_energy_with_spin_orbit_eV_per_atom": -1.457, "band_gap_with_spin_orbit_eV": 2.41, "least_direct_gap_with_spin_orbit_eV": 2.41, "dimensions_of_bonding": 3, "is_polar": false, "nearest_neighbours_Å": {"K–Cl": 3.08, "In–Cl": 3.15, "Tl–Cl": 3.15}, "neighbours": {"K": "6 Cl at 3.08 to 3.12 Å [KCl₆ octahedron]", "Tl1 and Tl2": "6 Cl at 3.15 to 3.23 Å [TlCl₆ octahedron]", "In": "6 Cl (4 at 3.15 and 2 at 3.19 Å) [InCl₆ octahedron]", "Cl1": "2 K at 3.11 Å, 3 Tl (1 at 3.15 and 2 at 3.21 Å) and 1 In at 3.19 Å", "Cl2": "3 K (1 at 3.10 and 2 at 3.12 Å) and 3 Tl at 3.20 Å", "Cl3": "1 K at 3.08 Å, 2 In at 3.15 Å and 3 Tl (2 at 3.17 and 1 at 3.23 Å)"}, "lowest_mixture_of_other_formulas": [{"formula": "TlCl", "space_group": "Pm-3m", "share_of_atoms": 0.5, "formation_energy_eV_per_atom": -1.214, "structure_is_from": "the Materials Project"}, {"formula": "K3InCl6", "space_group": "P2_1/c", "share_of_atoms": 0.278, "formation_energy_eV_per_atom": -2.017, "structure_is_from": "the Materials Project"}, {"formula": "KCl", "space_group": "Fm-3m", "share_of_atoms": 0.167, "formation_energy_eV_per_atom": -2.288, "structure_is_from": "the Materials Project"}, {"formula": "In", "share_of_atoms": 0.056}], "energy_above_that_mixture_meV_per_atom": 46}, "structure": {"cell": {"a": 19.467, "b": 4.437, "c": 8.98, "beta": 103.28}, "sites": [["K", "4i", 0.3324, 0, 0.1647], ["Tl", "2a", 0, 0, 0], ["Tl", "4i", 0.3346, 0, 0.6662], ["In", "2c", 0, 0, 0.5], ["Cl", "4i", 0.1681, 0, 0.5936], ["Cl", "4i", 0.1688, 0, 0.0795], ["Cl", "4i", 0.495, 0, 0.2494]], "relaxed_in": "r²SCAN+rVV10", "before_relaxation": {"source": "a calculated one from the Alexandria database", "space_group": "C2/m", "cell": {"a": 19.896, "b": 4.558, "c": 9.13, "beta": 103.25}, "sites": [["K", "4i", 0.333, 0, 0.1673], ["Tl", "2a", 0, 0, 0], ["Tl", "4i", 0.3332, 0, 0.6686], ["In", "2c", 0, 0, 0.5], ["Cl", "4i", 0.1672, 0, 0.5893], ["Cl", "4i", 0.1686, 0, 0.0783], ["Cl", "4i", 0.4966, 0, 0.2502]]}}, "notes_on_the_results": {"notes": ["Through its 6 Cl, Tl1 shares edges with 6 Tl and 2 In, and corners with 4 In. Through its 6 Cl, Tl2 shares edges with 6 Tl and 2 In, and a corner with 1 In. Through its 6 Cl, In shares edges with 6 Tl and 2 In, and corners with 6 Tl. That count leaves out K.", "No moments survive from a start with parallel spins.", "The band gap is direct, at the zone-boundary point k = (0.5, 0.5, 0). The valence bands are as high at a point near k = (0, 0.5, 0), to within 0.01 eV. Here k is in the reciprocal axes of the conventional cell."], "on_the_method": {"known_error": "On compounds with a large volume per atom in our tests, it missed measured formation enthalpies by 0.06 eV per atom and volumes by 1.7% on average. Its competing phases and elements may have used any of our builds. Put on one zero, their energies agreed within 0.13 meV per atom in nine of ten, but about one magnetic run in fifty ended in another state."}}, "run_times": {"relaxation_and_ground_state": ["The learned potential PET-MAD, first guess at the structure, which DFT may not use (12 atoms): 13 s on 4 vCPUs (AMD EPYC).", "Our DFT code, r²SCAN+rVV10 single point, 2 runs (12 atoms): 11 s (25 k-points) and 20 s (24 k-points, spin-polarised) on 4 vCPUs (Intel Xeon).", "Our DFT code, r²SCAN+rVV10 relaxation, 2 runs (12 atoms): 10 s (24 k-points, 6 steps) and 11 s (120 k-points, 2 steps) on 16 vCPUs (Intel Xeon).", "Our DFT code, r²SCAN+rVV10 single point with band energies, 2 runs (12 atoms, 24 k-points): 9 s (bands at 55 k-points) and 12 s (bands at 64 k-points) on 16 vCPUs (Intel Xeon).", "Our DFT code, r²SCAN+rVV10 single point with band energies (12 atoms, 24 k-points, bands at 15 k-points): 16 s on 4 vCPUs (Intel Xeon).", "Our DFT code, r²SCAN+rVV10+SOC single point with band energies, 2 runs (12 atoms, 25 k-points): 9 s (bands at 10 k-points) and 11 s (with a search for the band edges over many further k-points) on 16 vCPUs.", "Together these used 21 vCPU-minutes."]}}